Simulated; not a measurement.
{"formula": "ZnCl2", "space_group": "I-42d", "property": "Seebeck coefficient against doping and temperature", "of": {"carriers": "electrons"}, "method": {"name": "Boltzmann equation at a constant relaxation time, on r²SCAN's bands with spin–orbit coupling and without rVV10", "program": "The DFT code and BoltzTraP2 26.3.1", "known_error": "In our only tests with gaps over 1 eV in r²SCAN, on three oxides and TiCoSb, whose gaps reach 2.2 eV, it fell short of all 14 measured coefficients, typically by a third."}, "notes": ["BoltzTraP2 interpolated the bands from 99 k-points that symmetry leaves distinct, and misses further points near the edges by about 1 meV.", "Each mass is that of one parabolic band with as many electrons and the same conductivity or Seebeck coefficient.", "The values without an axis are for grains of all orientations side by side.", "While one sign of carrier conducts, the coefficient depends on how the relaxation time changes with energy, and not on its length. The second set of values has scattering in proportion to the density of states, which in doped crystals missed measurements by more, nearly always falling short, and sometimes had the wrong sign.", "The highest power factor is sought among the dopings of 10¹⁷ to 10²¹ per cm³ that give the coefficient the carriers' own sign, and leave the Fermi level within 0.5 eV of the gap.", "Doping only moves the Fermi level in the static crystal's bands, which is crude at 10²¹ per cm³. Phonon drag and polarons are left out, and whether the crystal can be so doped or so heated isn't calculated.", "The remaining notes are on the crystal's structure and ground state.", "The gap of a halide in r²SCAN+rVV10 is typically 25 to 35% too narrow, by our tests."], "caution": "Some of these results are doubtful; see the notes after them.", "structure": {"cell": {"a": 5.287, "c": 10.303}, "sites": [["Zn", "4a", 0, 0, 0], ["Cl", "8d", 0.2503, 0.25, 0.125]], "relaxed_in": "r²SCAN+rVV10", "starting_structure": "a calculated one from the Materials Project"}, "values": {"net_doping_per_cm3": [1e+18, 1e+19, 1e+20, 1e+21], "seebeck_coefficient_microvolt_per_K": {"300 K": [-388, -199, -62, null], "600 K": [-479, -284, -114, null], "900 K": [-533, -336, -155, null]}, "seebeck_coefficient_with_scattering_by_density_of_states_microvolt_per_K": {"300 K": [-337, -155, -37, null], "600 K": [-427, -234, -75, null], "900 K": [-479, -284, -108, null]}, "seebeck_coefficient_by_axis_microvolt_per_K": {"a": {"300 K": [-388, -199, -62, null], "600 K": [-479, -284, -114, null], "900 K": [-533, -336, -155, null]}, "c": {"300 K": [-388, -199, -62, null], "600 K": [-479, -284, -114, null], "900 K": [-533, -337, -156, null]}}, "conductivity_over_relaxation_time_1e18_per_ohm_m_s": {"300 K": [0.062, 0.62, 5.8, null], "600 K": [0.06, 0.59, 5.6, null], "900 K": [0.057, 0.57, 5.4, null]}, "conductivity_over_relaxation_time_by_axis_1e18_per_ohm_m_s": {"a": {"300 K": [0.062, 0.62, 5.7, null], "600 K": [0.06, 0.59, 5.6, null], "900 K": [0.057, 0.57, 5.4, null]}, "c": {"300 K": [0.062, 0.62, 5.8, null], "600 K": [0.06, 0.59, 5.6, null], "900 K": [0.057, 0.57, 5.4, null]}}, "fermi_level_above_the_conduction_band_bottom_eV": {"300 K": [-0.05, 0.02, 0.17, null], "600 K": [-0.16, -0.03, 0.15, null], "900 K": [-0.29, -0.1, 0.13, null]}, "conductivity_mass_in_electron_masses": {"300 K": [0.45, 0.46, 0.49, null], "600 K": [0.47, 0.48, 0.5, null], "900 K": [0.49, 0.5, 0.52, null]}, "seebeck_mass_in_electron_masses": {"300 K": [0.44, 0.44, 0.45, null], "600 K": [0.45, 0.45, 0.46, null], "900 K": [0.45, 0.45, 0.46, null]}, "highest_power_factor_over_relaxation_time_1e10_W_per_m_K2_s": {"300 K": 2.7, "600 K": 7.4, "900 K": 13}, "doping_at_that_power_factor_per_cm3": {"300 K": 3e+19, "600 K": 7e+19, "900 K": 1e+20}, "seebeck_coefficient_at_that_power_factor_microvolt_per_K": {"300 K": -131, "600 K": -136, "900 K": -138}, "gap_of_these_bands_eV": 4.64}, "ground_state": {"method": "r²SCAN+rVV10", "program": "dft", "energy_above_hull_meV_per_atom": 0, "magnetic_order": "none"}, "notes_on_the_results": {"notes": ["The bands have a gap of 4.64 eV, against a gap of 4.66 eV without spin–orbit coupling.", "Within 0.3 eV of their bottom, the conduction bands have minima at Γ (one valley).", "A null Seebeck coefficient at one doping is where the Fermi level would lie over 0.5 eV beyond the gap, which wasn't calculated."]}, "run_times": {"this_property": ["r²SCAN single point, 2 runs (6 atoms): 5 s (75 k-points) and 5 s (245 k-points) on 4 vCPUs (AMD EPYC).", "r²SCAN single point with band energies, 2 runs (6 atoms, 75 k-points): 5 s (bands at 55 k-points) and 5 s (bands at 3 k-points) on 4 vCPUs (AMD EPYC).", "r²SCAN+SOC single point with band energies, 2 runs (6 atoms, 75 k-points): 13 s (bands at 19 k-points) and 16 s (bands at 30 k-points) on 4 vCPUs (AMD EPYC).", "r²SCAN+SOC single point with band energies (6 atoms, 75 k-points, bands at 74 k-points): 9 s on 16 vCPUs (AMD EPYC).", "BoltzTraP2, band interpolation and Boltzmann transport (6 atoms, 16 bands, 99 irreducible k-points): 7 s on 4 vCPUs (Intel Xeon).", "BoltzTraP2, band interpolation and search for valleys (6 atoms, 16 bands, 99 irreducible k-points): 2 s on 4 vCPUs (Intel Xeon).", "Together these used 6.3 vCPU-minutes."]}}